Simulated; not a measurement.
{"title": "A matched pair for the selective deposition of Ru: Ru(acac)₂(CO)₂, with SiMe₂(NMe₂)₂ as the inhibitor, on Ru(0001) and on SiO₂", "precursor": "Ru(acac)₂(CO)₂ [bis(acetylacetonato)dicarbonylruthenium]", "inhibitor": "SiMe₂(NMe₂)₂ [bis(dimethylamino)dimethylsilane]", "co-reactant": "H₂ [hydrogen]", "series": ["Selective deposition: each precursor, after SiMe₂(NMe₂)₂ [bis(dimethylamino)dimethylsilane], on two surfaces. The first is bare Ru(0001), and the second is amorphous SiO₂ with 4.1 OH per nm²", "Selective deposition: Ru(acac)₂(CO)₂ [bis(acetylacetonato)dicarbonylruthenium], after each inhibitor, on two surfaces. The first is bare Ru(0001), and the second is amorphous SiO₂ with 4.1 OH per nm²"], "method": "Plane-wave PAW DFT, on periodic slabs. Learned potentials quenched any glass and proposed the poses and paths, and r²SCAN+rVV10 refined the lowest, so it gives the structures, bond lengths and charges. The other functionals' energies are single points on those structures, with hybrids only where the slab has a gap. A lower pose or path may exist, and only a few sorts of first reaction were searched. On a layer those were up to three sorts at what is left of the surface, and one attack on the inhibitor.", "known_errors": "Such calculations failed our test of whether they predict a measured selectivity. A kinetic rule, which we fixed beforehand, turned their energies into a call of growth on one surface, on the other, or with no selectivity. It was right for 22 of 50 published cases (44%), where always saying “no selectivity” is right for 25. Of the 25 selective cases it got 6 and had 3 backwards, and it called 9 of the other 25 selective. Where all the functionals agreed it was right for 19 of 38. On 24 further cases it got 11, as does that same guess. This tests the slabs, the energies and that rule together, and says nothing of any one energy's accuracy. The simpler comparisons of rates that are given here weren't tested themselves, and neither they nor the methods' agreement should be read as a forecast of whether or where a film grows. Each surface is one small, ideal patch, which is taken to stay as it is. A rate is that of the most reactive site that was found, however scarce, so a face with few such sites can seem as reactive as one with many. Steps, grain boundaries, dirt, later reactions, the precursor's decomposition in the gas and the growth of nuclei are left out, so a ratio of first steps' rates isn't a film's selectivity. This method's transition states missed our check against measurements: r²SCAN+rVV10 put 18 of 19, mostly of small molecules on silicon and metals, lower against the gas than experiments do, and was off by 0.38 eV on average (76% of their mean size, or 3.7 decades in a rate at 250 °C), and rev-vdW-DF2 by 0.30 eV (59%). A second check judged r²SCAN+rVV10's mean errors by pass marks that we fixed beforehand. Its measurements are mostly of small molecules, and its desorptions mostly of weakly bound ones, near 200 K. The 55 free-energy barriers to desorption from metals were 22% off, mostly too high, which passes, but is no better than guessing one value for all (rev-vdW-DF2 was 30% off, mostly too low, and misses). Without Au and Ag r²SCAN+rVV10's error is 32%, which would miss. The 31 on bare oxides and graphite were 18% off, which passes (rev-vdW-DF2 was 29% off, and misses). The 20 prefactors of desorption were 1.5 decades off, mostly too high, which only just passes, but is no better than guessing one value for all. The 16 free-energy barriers to a first reaction on metals were 26% off, mostly too low, which misses (rev-vdW-DF2 was 26% off, mostly too low, and misses). The 14 free-energy barriers to a layer's decomposition on metals were 51% off, mostly too high, which misses, and is no better than guessing one value for all (rev-vdW-DF2 was 50% off, and misses). The worst was four times too high, in a perfect layer that left its fragments no free site, and 3 more layers gave no value. The 10 chances that a precursor reacts at a collision were 4.2 decades off, too high in 8, which misses, and is no better than guessing one value for all (rev-vdW-DF2 was 4.0 decades off, too high in 8, and misses). About half of those references are our estimates from the dose that saturates a face, whereas the calculation is for its best site. The 12 chances that H₂ or CH₄ reacts at a collision with a metal were 1.6 decades off, too high in 12, which passes (rev-vdW-DF2 was 1.0 decades off, too high in 10, and passes). The 43 full layers' densities were 27% off, which misses. On metals the outcome was right for 42 of 43 molecules that react on heating, and 18 of 27 that leave whole, which misses. Another 5 of its slowest cases hadn't ended. No rate was checked for a precursor of Mo, Ru or Hf, on a native oxide, or for any precursor on a layer. The SiO₂ slab isn't in its lowest form. The values here count from the slab as it was prepared, unless they say otherwise.", "definitions": "Energies are electronic ones, in eV, with no zero-point term. A binding energy, a top and a reaction energy count from the surface and the molecule apart, and are negative where they lie lower. A reaction's top is its highest saddle, or what stands in for one, and its products may lie higher still. Its barrier is that top above the whole molecule's bound state, as it's given. No barrier was searched between that state and the gas or a path's start, so the desorption barrier is taken as the binding's size. A reaction's values are those of the site where its path was followed, and its product may lie lower at another. A table of the fastest reaction's rates takes each method's own fastest at each temperature. But on a layer each reaction's way in from the gas was followed too, and gives the top where it's the harder step. A layer's loss counts from the intact layer, with any co-reactant apart. It's that of one of the better-held molecules, so a weaker one may go sooner, and the last ones later. A method that has no value for it is given r²SCAN+rVV10's in the fates. Those and the uptakes are a freshly dosed layer's, before any co-reactant. A star marks what is bound to the surface, and ·H a molecule or ligand that has taken up a hydrogen.", "rates": {"about": "Rates are by transition-state theory, from each named method's energies on r²SCAN+rVV10's structures, with a value for each temperature. The spread is the range of the methods' logarithms. rev-vdW-DF2 and optB88-vdW are close kin, so their agreement shows little. Gases are ideal, with their translation, rigid rotation, symmetry number and spin. Calculated vibrations are r²SCAN+rVV10's harmonic ones, of the whole molecule and of the surface's light atoms that it engages. A small imaginary one counts as real, and any under 50 cm⁻¹ is raised to that. Estimated vibrations come from a rule of ours, which turns a gas's rigid motions into soft vibrations and is fitted to calculated ones, so their prefactors are only typical ones. On 919 calculated states, most of them outside that fit, it misses the free energy's thermal part by 12% on average (about 13-fold in a rate at 280 °C), and by far more with bulky ligands, so it's shifted to match a like calculated state where there is one. For a bulky precursor that is bonded or reacting on an insulator's layer, that shift instead comes from fits of ours to how tightly its structure is held, made on about 4,000 calculated states. With each face left out in turn, they miss those states' thermal part by 5% on average (about threefold in a rate at 250 °C). They're less sure in the most crowded states, and at a top that is no saddle. On a conductor's layer the same fits are used, and are less sure, since they were made on insulators. They're corrected there by half of their mean miss on the clean face, for that precursor or else for others. Every site is taken to cover 0.2 nm², to match the calculated one, to ignore its neighbours and to trap each molecule that strikes it while it's empty. Desorption follows from that by detailed balance. “At once” marks a constant over kT/h, about 10¹³ s⁻¹, where this theory fails and no spread is given. A reaction's rate is how fast an unreacted site is converted for good, if that were its only reaction. A product can fall back until its by-product leaves, or until a further step uses it up, which is assumed to take a second. Only the time that a site spends unreacted is counted, so a rate can exceed that step's. A layer's group that leaves as a molecule counts as lost only once it's in the gas. An H atom that splits off an arriving molecule on a metal is assumed not to return. The rate includes the wait for a molecule, so it can't exceed the collisions, and methods that all reach that limit may still differ on the barrier. Tunnelling, other conformers and a weakly bound molecule's free gliding are left out, so the spread isn't the whole error. These are single steps on an ideal face, and not rates of growth.", "celsius": [150, 250, 350], "pressures_Pa": {"precursor": 10, "inhibitor": 100, "co-reactant": 100}}, "surfaces": {"Ru(0001)": {"is": "bare Ru(0001)", "work_function_eV": {"r²SCAN+rVV10": 5.14}}, "SiO₂": {"is": "amorphous SiO₂ with 4.1 OH per nm²", "note": "This is one patch of 1.5 nm² of one glass, whose sites differ from each other and from other patches'. It has strained small rings, and hollows about 5 Å deep.", "slab's_band_edges_from_the_vacuum_eV": {"r²SCAN+rVV10": {"highest_filled": -8.15, "lowest_empty": -1.93}, "HSE06-D3(BJ)": {"highest_filled": -9.09, "lowest_empty": -1.75}}}}, "precursor_on_the_clean_surfaces": {"Ru(0001)": {"cell": "1.57 nm², 100 atoms before the gas, 3×3 k-points and 540 eV", "doubts": ["Some of these results are doubtful; see the notes after them."], "whole_molecule": {"held_by": "5 bonds between its C and the face's Ru, 3 bonds between its Ru and the face's Ru and 4 bonds between its O and the face's Ru", "shortest_distances_Å": {"its C to the face's Ru": 2.04, "its Ru to the face's Ru": 2.56, "its O to the face's Ru": 2.09}, "its_most_stretched_bond": "Ru–O, by 116%", "bader_charge_of_the_bound_molecule_e": -1.45, "binding_energy_eV": {"r²SCAN+rVV10": -4.32, "rev-vdW-DF2": -3.51, "optB88-vdW": -3.38, "spread": "0.94 eV (22%)"}, "vibrations": "calculated", "desorption": {"log10_prefactor_per_second_at_250_C": 20.9, "log10_rate_constant_per_second": {"r²SCAN+rVV10": [-31.3, -21.3, -14.5], "rev-vdW-DF2": [-21.7, -8.0], "optB88-vdW": [-20.1, -12.2, -6.9]}}}, "fastest_reaction_by_r²SCAN+rVV10_at_250_C": {"equation": "Ru(acac)₂(CO)₂ → C₁₂H₁₃O₆Ru* + H*, by C–H scission", "doubts": ["Some of these results are doubtful; see the notes after them."], "sort": "scission of one of its C–H bonds", "lengths_at_its_top_Å": {"C–H, parting": 1.4}, "bader_charge_of_the_gas's_atoms_at_its_end_e": -1.39, "reaction_energy_eV": {"r²SCAN+rVV10": -4.4, "rev-vdW-DF2": -3.51, "optB88-vdW": -3.37, "spread": "1.03 eV (23%)"}, "vibrations": "calculated and estimated", "log10_prefactor_per_second_at_250_C": 12.0, "notes_on_the_results": {"doubts": ["By r²SCAN+rVV10 at 250 °C its H could return within a second, so its rate holds only if that H is carried off.", "Its reaction energy is that of a lower form of the product, to which no way was calculated."]}}, "other_reactions": [{"equation": "Ru(acac)₂(CO)₂ → Ru(acac)₂(CO)* + CO*", "doubts": ["Some of these results are doubtful; see the notes after them."], "r²SCAN+rVV10": {"reaction_energy_eV": -4.27}, "notes_on_the_results": {"doubts": ["At 250 °C its product mostly falls back.", "Its reaction energy is that of a lower form of the product, to which no way was calculated."]}}, {"equation": "Ru(acac)₂(CO)₂ → Ru(acac)(CO)₂* + acac*", "doubts": ["Some of these results are doubtful; see the notes after them."], "r²SCAN+rVV10": {"reaction_energy_eV": -4.32}, "notes_on_the_results": {"doubts": ["At 250 °C its product mostly falls back.", "One of its bonds parts where no saddle was located, so its saddle is that of another stage.", "On its path the molecule comes near its periodic image, so the values include that contact.", "Its reaction energy is that of a lower form of the product, to which no way was calculated."]}}], "notes_on_the_results": {"doubts": ["The bound molecule has a bond far longer than in the gas (Ru–O, by 116%), so it's only loosely called whole. Its binding, and the barriers that count from it, are those of a molecule that has already opened or partly come apart."]}}, "SiO₂": {"cell": "1.45 nm², 101 atoms before the gas, 1×1 k-points and 540 eV", "doubts": ["Some of these results are doubtful; see the notes after them."], "whole_molecule": {"held_by": "2 hydrogen bonds between its O and the face's H", "shortest_distances_Å": {"its O to the face's H": 1.76}, "bader_charge_of_the_bound_molecule_e": 0.08, "binding_energy_eV": {"r²SCAN+rVV10": -1.33, "rev-vdW-DF2": -1.21, "optB88-vdW": -1.55, "HSE06-D3(BJ)": -1.38, "ωB97M-V": -1.39, "spread": "0.34 eV (26%)"}, "vibrations": "calculated", "desorption": {"log10_prefactor_per_second_at_250_C": 20.5, "log10_rate_constant_per_second": {"r²SCAN+rVV10": [5.7, 8.6, 10.5], "rev-vdW-DF2": [7.1, 9.7, 11.4], "optB88-vdW": [3.1, 6.4, 8.7], "HSE06-D3(BJ)": [5.1, 8.1, 10.0], "ωB97M-V": [5.0, 8.0, 10.0], "spread": [4.0, 3.3, 2.7]}}}, "fastest_reaction_by_r²SCAN+rVV10_at_250_C": {"equation": "O–H* + Ru(acac)₂(CO)₂ → O–Ru(acac)(CO)₂* + Hacac", "doubts": ["Its top is the highest structure on the lowest way through all that DFT's search calculated, and may be no true saddle.", "Its rate, and any one energy for its whole equation, let the by-product leave as the product takes its settled form, which has more bonds to the face. No barrier to that was searched for, so the rate is an upper limit.", "Some of these results are doubtful; see the notes after them."], "sort": "exchange of its acac with the face's O–H", "lengths_at_its_top_Å": {"O–H, parting": 1.04, "H–O, forming": 1.41, "Ru–O, forming": 2.68}, "reaction_energy_with_the_by_product_in_the_gas_eV": {"r²SCAN+rVV10": 0.19, "rev-vdW-DF2": 0.26, "optB88-vdW": 0.15, "HSE06-D3(BJ)": 0.15, "ωB97M-V": 0.14, "spread": "0.12 eV (63%)"}, "vibrations": "calculated", "log10_prefactor_per_second_at_250_C": 12.5, "notes_on_the_results": {"doubts": ["An approximate top stands in for its transition state, so its rate is rough.", "On its path the molecule comes near its periodic image, so the values include that contact."]}}, "other_reactions": [{"equation": "Ru(acac)₂(CO)₂ → Ru(acac)₂(CO)* + CO", "r²SCAN+rVV10": {"reaction_energy_with_the_by_product_in_the_gas_eV": 0.46}}], "notes_on_the_results": {"doubts": ["D3's coefficients for Ru switch near these structures, by a step of about 0.09 eV for each such atom, so HSE06-D3(BJ)'s values are less sure."]}}}, "inhibitor_on_the_clean_surfaces": {"Ru(0001)": {"cell": "1.01 nm², 64 atoms before the gas, 3×3 k-points and 510 eV", "whole_molecule": {"held_by": "2 bonds between its N and the face's Ru", "shortest_distances_Å": {"its N to the face's Ru": 2.3}, "its_most_stretched_bond": "Si–N, by 4%", "bader_charge_of_the_bound_molecule_e": 0.05, "binding_energy_eV": {"r²SCAN+rVV10": -2.08, "rev-vdW-DF2": -1.63, "optB88-vdW": -1.66, "spread": "0.45 eV (22%)"}, "vibrations": "calculated", "desorption": {"log10_prefactor_per_second_at_250_C": 20.5, "log10_rate_constant_per_second": {"r²SCAN+rVV10": [-3.6, 1.0, 4.1], "rev-vdW-DF2": [1.7, 5.3, 7.8], "optB88-vdW": [1.4, 5.0, 7.5], "spread": [5.3, 4.3, 3.7]}}}, "fastest_reaction_by_r²SCAN+rVV10_at_250_C": {"equation": "SiMe₂(NMe₂)₂ → C₆H₁₇N₂Si* + H*, by C–H scission", "doubts": ["Some of these results are doubtful; see the notes after them."], "sort": "scission of one of its C–H bonds", "lengths_at_its_top_Å": {"C–H, parting": 1.42}, "bader_charge_of_the_gas's_atoms_at_its_end_e": -0.55, "reaction_energy_eV": {"r²SCAN+rVV10": -2.75, "rev-vdW-DF2": -2.23, "optB88-vdW": -2.15, "spread": "0.60 eV (22%)"}, "vibrations": "calculated", "log10_prefactor_per_second_at_250_C": 12.3, "notes_on_the_results": {"doubts": ["Its reaction energy is that of a lower form of the product, to which no way was calculated."]}}, "other_reactions": [{"equation": "SiMe₂(NMe₂)₂ → SiMe₂(NMe₂)* + NMe₂*", "r²SCAN+rVV10": {"reaction_energy_eV": -2.41}, "notes_on_the_results": {"doubts": ["At 250 °C its product mostly falls back."]}}]}, "SiO₂": {"cell": "1.45 nm², 101 atoms before the gas, 1×1 k-points and 540 eV", "whole_molecule": {"held_by": "2 hydrogen bonds between its N and the face's H", "shortest_distances_Å": {"its N to the face's H": 1.6}, "bader_charge_of_the_bound_molecule_e": 0.17, "binding_energy_eV": {"r²SCAN+rVV10": -1.3, "rev-vdW-DF2": -1.23, "optB88-vdW": -1.45, "HSE06-D3(BJ)": -1.28, "ωB97M-V": -1.21, "spread": "0.24 eV (18%)"}, "vibrations": "calculated", "desorption": {"log10_prefactor_per_second_at_250_C": 20.2, "log10_rate_constant_per_second": {"r²SCAN+rVV10": [5.7, 8.5, 10.3], "rev-vdW-DF2": [6.5, 9.1, 10.9], "optB88-vdW": [3.9, 7.0, 9.1], "HSE06-D3(BJ)": [5.9, 8.6, 10.4], "ωB97M-V": [6.7, 9.3, 11.0], "spread": [2.8, 2.3, 1.9]}}}, "fastest_reaction_by_r²SCAN+rVV10_at_250_C": {"equation": "O–H* + SiMe₂(NMe₂)₂ → O–SiMe₂(NMe₂)* + HNMe₂", "sort": "exchange of its NMe₂ with the face's O–H", "lengths_at_its_top_Å": {"O–H, parting": 1.95, "H–N, forming": 1.02, "Si–O, forming": 2.2}, "desorption_barrier_of_the_by_product_eV": {"r²SCAN+rVV10": 0.41, "rev-vdW-DF2": 0.37, "optB88-vdW": 0.54, "HSE06-D3(BJ)": 0.41, "ωB97M-V": 0.45, "spread": "0.17 eV (41%)"}, "vibrations": "calculated", "log10_prefactor_per_second_at_250_C": 11.3}}}, "inhibitor_layers": {"Ru(0001)": {"form": "a layer of SiC₆H₁₇N₂ from SiMe₂(NMe₂)₂, held by C–Ru and N–Ru bonds (SiMe₂(NMe₂)₂ → SiC₆H₁₇N₂* + ½ H₂)", "molecules_in_the_cell": 3, "molecules_per_nm2": 1.9, "height_Å": 5.5, "bonds_to_the_face": {"C–Ru": {"for_each_molecule": 1.7, "mean_Å": 2.22}, "N–Ru": {"for_each_molecule": 1.3, "mean_Å": 2.29}}, "share_of_the_face_hidden_from_above": 0.93, "widest_opening_from_above_Å": 1.3, "widest_opening_with_one_missing_Å": 5.4, "energy_of_adding_the_first_eV": {"r²SCAN+rVV10": -2.2, "rev-vdW-DF2": -1.79, "optB88-vdW": -1.77, "spread": "0.43 eV (20%)"}, "loss_by_heat": {"equation": "C₆H₁₇N₂Si* → CH₂* + C₅H₁₅N₂Si*", "doubts": ["Only the scission of one of each molecule's Si–C bonds was searched. Its other bonds may part far sooner.", "Some of these results are doubtful; see the notes after them."], "reaction_energy_eV": {"r²SCAN+rVV10": -0.59, "rev-vdW-DF2": -0.53, "optB88-vdW": -0.32, "spread": "0.27 eV (46%)"}, "vibrations": "calculated and estimated", "log10_rate_of_crossing_its_top_per_molecule_per_second": {"r²SCAN+rVV10": [10.8, 11.1, 11.4], "rev-vdW-DF2": [10.8, 11.2, 11.4], "optB88-vdW": [8.9, 9.6, 10.1], "spread": [1.9, 1.6, 1.3]}, "notes_on_the_results": {"doubts": ["By r²SCAN+rVV10 at 250 °C its product mostly falls back, so its rate of crossing is an upper limit on its decomposing by this path.", "In C₆H₁₇N₂Si* → CH₂* + C₅H₁₅N₂Si* nothing was followed to the gas. Its products were reached by no joined path, and may still lie far above their lowest places. So the molecule may decompose nearly as fast as it crosses that top.", "Its reaction energy is that of a lower form of the product, to which no way was calculated."]}}, "loss_by_H₂": {"equation": "C₆H₁₇N₂Si* + H₂ → SiMe₂(NMe₂)₂ + H*", "doubts": ["Some of these results are doubtful; see the notes after them."], "reaction_energy_with_the_by_product_in_the_gas_eV": {"r²SCAN+rVV10": 0.63, "rev-vdW-DF2": 0.38, "optB88-vdW": 0.56, "spread": "0.25 eV (40%)"}, "vibrations": "calculated", "log10_rate_per_molecule_per_second": {"r²SCAN+rVV10": [0.7, 1.6, 2.1], "rev-vdW-DF2": [0.1, 0.9, 1.4], "optB88-vdW": [-0.5, 0.5, 1.1], "spread": [1.2, 1.1, 1.0]}, "notes_on_the_results": {"doubts": ["The layer is crowded, in that its weakest molecule gains 1.4 eV less than a lone one in r²SCAN+rVV10. Any one molecule's loss can relieve that, so a fast loss may only thin the layer."]}}}, "SiO₂": {"form": "a layer of SiC₄H₁₂N from SiMe₂(NMe₂)₂, held by Si–O bonds, in place of some of the face's H (SiMe₂(NMe₂)₂ + H* → SiC₄H₁₂N* + C₂H₇N)", "molecules_in_the_cell": 3, "molecules_per_nm2": 2.1, "height_Å": 3.8, "bonds_to_the_face": {"Si–O": {"for_each_molecule": 1.0}}, "share_of_the_face_hidden_from_above": 0.74, "widest_opening_from_above_Å": 4.0, "widest_opening_with_one_missing_Å": 6.1, "face's_protons_left_in_the_cell": {"O–H": 3}, "energy_of_adding_the_first_eV": {"r²SCAN+rVV10": -1.47, "rev-vdW-DF2": -1.4, "optB88-vdW": -1.56, "HSE06-D3(BJ)": -1.49, "ωB97M-V": -1.41, "spread": "0.16 eV (11%)"}, "loss_by_heat": {"equation": "C₄H₁₂NOSi* + H* → C₄H₁₃NOSi", "doubts": ["Some of these results are doubtful; see the notes after them."], "reaction_energy_with_the_by_product_in_the_gas_eV": {"r²SCAN+rVV10": 2.52, "rev-vdW-DF2": 2.26, "optB88-vdW": 2.59, "HSE06-D3(BJ)": 2.54, "ωB97M-V": 2.56, "spread": "0.33 eV (13%)"}, "vibrations": "calculated", "log10_rate_per_molecule_per_second": {"r²SCAN+rVV10": [-11.2, -6.6, -3.4], "rev-vdW-DF2": [-9.2, -4.9, -2.0], "optB88-vdW": [-10.5, -5.7, -2.6], "HSE06-D3(BJ)": [-10.9, -6.3, -3.2], "ωB97M-V": [-10.9, -6.3, -3.2], "spread": [2.0, 1.7, 1.4]}, "notes_on_the_results": {"doubts": ["Another proposed path, which might be lower, came to nothing in DFT.", "A path with a saddle 0.22 eV lower was passed over, for its poorer product or its other stages.", "The layer is crowded, in that its weakest molecule gains 0.5 eV less than a lone one in r²SCAN+rVV10. Any one molecule's loss can relieve that, so a fast loss may only thin the layer."]}}, "loss_by_H₂": {"equation": "C₄H₁₂NSi* + H₂ → C₄H₁₃NSi + H*", "doubts": ["Some of these results are doubtful; see the notes after them."], "reaction_energy_with_the_by_product_in_the_gas_eV": {"r²SCAN+rVV10": 1.38, "rev-vdW-DF2": 1.21, "optB88-vdW": 1.52, "HSE06-D3(BJ)": 1.34, "ωB97M-V": 1.49, "spread": "0.31 eV (22%)"}, "vibrations": "calculated", "log10_rate_per_molecule_per_second": {"r²SCAN+rVV10": [-27.7, -21.8, -17.7], "rev-vdW-DF2": [-26.4, -20.7, -16.8], "optB88-vdW": [-27.9, -21.9, -17.8], "HSE06-D3(BJ)": [-27.3, -21.4, -17.4], "ωB97M-V": [-30.0, -23.6, -19.2], "spread": [3.6, 2.9, 2.4]}, "notes_on_the_results": {"doubts": ["The layer is crowded, in that its weakest molecule gains 0.5 eV less than a lone one in r²SCAN+rVV10. Any one molecule's loss can relieve that, so a fast loss may only thin the layer."]}}}}, "precursor_on_a_full_layer": {"Ru(0001)": {"note": "These take the layer as given, though r²SCAN+rVV10 doesn't show it to stay at 150 or 250 or 350 °C.", "cell": "1.57 nm², with 178 atoms in the slab and its layer, 2×2 k-points and a cutoff of 540 eV", "not_searched": ["The clean face's reaction Ru(acac)₂(CO)₂ → C₁₂H₁₃O₆Ru* + H*, by C–H scission wasn't searched here.", "The products of scission of its Ru–acac bond didn't keep their bonds as DFT relaxed them."], "whole_molecule": {"held_by": "no bond or hydrogen bond, going by distances", "shortest_distances_Å": {"its O to an inhibitor's H": 2.4}, "height_of_its_Ru_above_the_undisturbed_layer's_highest_heavy_atom_Å": 1.5, "bader_charge_of_the_bound_molecule_e": -0.04, "binding_energy_eV": {"r²SCAN+rVV10": -0.78, "rev-vdW-DF2": -0.62, "optB88-vdW": -0.97, "spread": "0.35 eV (45%)"}, "vibrations": "estimated", "desorption": {"log10_prefactor_per_second_at_250_C": 18.7, "log10_rate_constant_per_second": {"r²SCAN+rVV10": [10.8, 12.3, "at once"], "rev-vdW-DF2": [12.6, "at once", "at once"], "optB88-vdW": [8.5, 10.5, 11.8], "spread": [4.1, null, null]}}}}, "SiO₂": {"cell": "1.45 nm², with 152 atoms in the slab and its layer, 1×1 k-points and a cutoff of 540 eV", "doubts": ["Some of these results are doubtful; see the notes after them."], "whole_molecule": {"held_by": "no bond or hydrogen bond, going by distances", "shortest_distances_Å": {"its H to the face's O": 2.44}, "height_of_its_Ru_above_the_undisturbed_layer's_highest_heavy_atom_Å": 3.0, "bader_charge_of_the_bound_molecule_e": -0.01, "binding_energy_eV": {"r²SCAN+rVV10": -0.8, "rev-vdW-DF2": -0.74, "optB88-vdW": -1.1, "HSE06-D3(BJ)": -0.84, "ωB97M-V": -0.87, "spread": "0.36 eV (45%)"}, "vibrations": "estimated", "desorption": {"log10_prefactor_per_second_at_250_C": 18.7, "log10_rate_constant_per_second": {"r²SCAN+rVV10": [10.5, 12.1, 13.1], "rev-vdW-DF2": [11.2, 12.7, "at once"], "optB88-vdW": [6.9, 9.2, 10.7], "HSE06-D3(BJ)": [10.0, 11.7, 12.8], "ωB97M-V": [9.7, 11.4, 12.6], "spread": [4.3, 3.5, null]}}}, "fastest_reaction_by_r²SCAN+rVV10_at_250_C": {"equation": "[C₄H₁₂NSi]* + Ru(acac)₂(CO)₂ → [C₄H₁₂NSi]Ru(acac)₂(CO)* + CO, where the inhibitor's group is in square brackets", "sort": "an attack at a lone pair of the inhibitor's N", "lengths_at_its_top_Å": {"Ru–C, parting": 2.57, "Ru–N, forming": 2.18}, "reaction_energy_with_the_by_product_in_the_gas_eV": {"r²SCAN+rVV10": 0.41, "rev-vdW-DF2": 0.5, "optB88-vdW": 0.22, "HSE06-D3(BJ)": 0.37, "ωB97M-V": -0.11, "spread": "0.61 eV (149%)"}, "desorption_barrier_of_the_by_product_eV": {"r²SCAN+rVV10": 0.19, "rev-vdW-DF2": 0.17, "optB88-vdW": 0.25, "HSE06-D3(BJ)": 0.19, "ωB97M-V": 0.2, "spread": "0.08 eV (42%)"}, "vibrations": "estimated", "log10_prefactor_per_second_at_250_C": 12.1}, "other_reactions": [{"equation": "Ru(acac)₂(CO)₂ → Ru(acac)₂(CO)* + CO", "r²SCAN+rVV10": {"reaction_energy_with_the_by_product_in_the_gas_eV": 1.32}}], "notes_on_the_results": {"doubts": ["D3's coefficients for Ru switch near these structures, by a step of about 0.12 eV for each such atom, so HSE06-D3(BJ)'s values are less sure."]}}}, "precursor_on_a_layer_with_one_molecule_missing": {"Ru(0001)": {"note": "These take the layer as given, though r²SCAN+rVV10 doesn't show it to stay at 150 or 250 or 350 °C.", "cell": "1.57 nm², with 152 atoms in the slab and its layer, 2×2 k-points and a cutoff of 540 eV", "not_searched": ["No further reaction was searched, since in the learned potential the precursor reacts freely with the face itself."], "whole_molecule": {"held_by": "bonding of its C to the face's Ru, bonding of its Ru to the face's Ru and bonding of its O to the face's Ru", "shortest_distances_Å": {"its Ru to the face's Ru": 2.62, "its C to the face's Ru": 1.96}, "height_of_its_Ru_above_the_undisturbed_layer's_highest_heavy_atom_Å": -2.5, "bader_charge_of_the_bound_molecule_e": -1.45, "binding_energy_eV": {"r²SCAN+rVV10": -2.63, "rev-vdW-DF2": -2.04, "optB88-vdW": -2.31, "spread": "0.59 eV (22%)"}, "vibrations": "estimated", "desorption": {"log10_prefactor_per_second_at_250_C": 21.9, "log10_rate_constant_per_second": {"r²SCAN+rVV10": [-9.1, -3.1, 0.9], "rev-vdW-DF2": [-2.1, 2.5, 5.6], "optB88-vdW": [-5.3, -0.1, 3.4], "spread": [7.0, 5.6, 4.7]}}}, "fastest_reaction_by_r²SCAN+rVV10_at_250_C": {"equation": "Ru(acac)₂(CO)₂ → Ru(acac)₂(CO)* + CO*", "doubts": ["Some of these results are doubtful; see the notes after them."], "sort": "scission of its Ru–CO bond", "lengths_at_its_top_Å": {"Ru–C, parting": 2.54}, "reaction_energy_eV": {"r²SCAN+rVV10": -3.0, "rev-vdW-DF2": -2.52, "optB88-vdW": -2.7, "spread": "0.48 eV (16%)"}, "vibrations": "estimated", "log10_prefactor_per_second_at_250_C": 12.9, "notes_on_the_results": {"doubts": ["By r²SCAN+rVV10 at 250 °C its product mostly falls back, so its rate rests on the assumed further step, and would be higher if that is quicker, as when its parts move apart on the metal or one of them desorbs."]}}}, "SiO₂": {"cell": "1.45 nm², with 135 atoms in the slab and its layer, 1×1 k-points and a cutoff of 540 eV", "doubts": ["Some of these results are doubtful; see the notes after them."], "whole_molecule": {"held_by": "hydrogen bonding of its O to the face's H", "shortest_distances_Å": {"its O to the face's H": 1.67}, "height_of_its_Ru_above_the_undisturbed_layer's_highest_heavy_atom_Å": 0.2, "bader_charge_of_the_bound_molecule_e": 0.02, "binding_energy_eV": {"r²SCAN+rVV10": -1.08, "rev-vdW-DF2": -0.95, "optB88-vdW": -1.54, "HSE06-D3(BJ)": -1.19, "ωB97M-V": -1.32, "spread": "0.59 eV (55%)"}, "vibrations": "estimated", "desorption": {"log10_prefactor_per_second_at_250_C": 18.7, "log10_rate_constant_per_second": {"r²SCAN+rVV10": [7.2, 9.4, 10.9], "rev-vdW-DF2": [8.7, 10.6, 11.9], "optB88-vdW": [1.7, 5.0, 7.2], "HSE06-D3(BJ)": [5.9, 8.4, 10.0], "ωB97M-V": [4.3, 7.1, 8.9], "spread": [7.0, 5.6, 4.7]}}}, "fastest_reaction_by_r²SCAN+rVV10_at_250_C": {"equation": "O–H* + Ru(acac)₂(CO)₂ → O–Ru(acac)(CO)₂* + Hacac", "sort": "exchange of its acac with the face's O–H", "lengths_at_its_top_Å": {"O–H, parting": 1.03, "H–O, forming": 1.45, "Ru–O, forming": 2.59}, "reaction_energy_with_the_by_product_in_the_gas_eV": {"r²SCAN+rVV10": 0.93, "rev-vdW-DF2": 1.02, "optB88-vdW": 0.72, "HSE06-D3(BJ)": 0.84, "ωB97M-V": 0.73, "spread": "0.30 eV (32%)"}, "desorption_barrier_of_the_by_product_eV": {"r²SCAN+rVV10": 0.94, "rev-vdW-DF2": 0.8, "optB88-vdW": 1.12, "HSE06-D3(BJ)": 0.82, "ωB97M-V": 0.95, "spread": "0.32 eV (34%)"}, "vibrations": "calculated and estimated", "log10_prefactor_per_second_at_250_C": 11.7, "notes_on_the_results": {"doubts": ["The search met a form of the layer that lies 0.30 eV below the one that it was given, and its energies count from that."]}}, "other_reactions": [{"equation": "Ru(acac)₂(CO)₂ → Ru(acac)₂(CO)* + CO", "doubts": ["Some of these results are doubtful; see the notes after them."], "r²SCAN+rVV10": {"reaction_energy_with_the_by_product_in_the_gas_eV": 0.92}, "notes_on_the_results": {"doubts": ["Its saddle wasn't followed down to the reactants and the products.", "The search met a form of the layer that lies 0.30 eV below the one that it was given, and its energies count from that."]}}, {"equation": "[C₄H₁₂NSi]* + Ru(acac)₂(CO)₂ → [C₄H₁₂NSi]Ru(acac)₂(CO)* + CO, where the inhibitor's group is in square brackets", "doubts": ["Its by-product was started where a simple model of dispersion holds it well, so it may bind more strongly elsewhere on the surface."], "r²SCAN+rVV10": {"reaction_energy_with_the_by_product_in_the_gas_eV": 0.42}, "notes_on_the_results": {"doubts": ["The search met a form of the layer that lies 0.30 eV below the one that it was given, and its energies count from that."]}}], "notes_on_the_results": {"doubts": ["The search met a form of the layer that lies 0.30 eV below the one that it was given, and its energies count from that.", "D3's coefficients for Ru switch near these structures, by a step of about 0.11 eV for each such atom, so HSE06-D3(BJ)'s values are less sure."]}}}, "comparison": {"about": "These are calculated steps on ideal slabs, and no forecast of whether or where a film grows, even where the methods agree. A rule that we built on such steps called 22 of 50 published cases of selective deposition rightly (44%), where always saying “no selectivity” gets 25. What follows comes from the same states as the rates above. The precursor's uptake is how often an empty site gains it for at least a second. Where the bound molecule stays that long, every collision is assumed to count, less any that a calculated saddle before that state turns back. Otherwise it's the collisions times the chance of its likeliest reaction that leaves its central atom there. It has a range where a product can fall back or carry that atom off, or where the whole molecule, if it ignored its neighbours, would fill most sites but leaves within a second, as the further step that uses that state up takes a second or no time. Where r²SCAN+rVV10 has a by-product leave within that second, its calculated exit is the further step, and gives no range. By our own criterion the inhibitor stays where a lone molecule takes the layer's form within 100 s at 100 Pa, and then can't return to the gas within a second. A form that loses an H to a metal, or an acidic one to a bare metallic nitride's N or a metal's adsorbed O (whose hop to the metal is assumed), stays instead unless it's over 0.2 eV uphill in free energy, with that H adsorbed or gone as H₂ at 0.1 Pa, and always where we lack the H's energy. The layer is then taken to be complete, unless heat removes one of its molecules, or takes one over the top of a scission on a metal (other than a β hydrogen's), within a second, which may only thin it, and the precursor then has no rate. Nor has it where a form that wouldn't last crosses such a top, or loses one of two fragments other than H, sooner than it returns to the gas. Otherwise, where no form stays the surface is taken to be clean, though a few molecules may still break there, and where only another form does, whose layer wasn't calculated, the precursor has no rate. A layer is full by our own cut-off on what a further molecule gains, and a missing molecule's site is as it was before the inhibitor came. Further bonds, cross-links and reactions of a molecule's leftover ligands are left out, and only a few sorts of loss were searched. A form that has given off a by-product is assumed not to return, though on a hydroxylated oxide it might, by taking a neighbouring OH's proton.", "the_inhibitor's_fate": {"Ru(0001)": {"note": "These leave out a possible way of decomposing, which wasn't searched.", "r²SCAN+rVV10": ["thins or decomposes", "thins or decomposes", "thins or decomposes"], "rev-vdW-DF2": ["thins or decomposes", "thins or decomposes", "thins or decomposes"], "optB88-vdW": ["thins or decomposes", "thins or decomposes", "thins or decomposes"]}, "SiO₂": {"r²SCAN+rVV10": ["stays", "stays", "stays"], "rev-vdW-DF2": ["stays", "stays", "stays"], "optB88-vdW": ["stays", "stays", "stays"], "HSE06-D3(BJ)": ["stays", "stays", "stays"], "ωB97M-V": ["stays", "stays", "stays"]}}, "log10_of_the_precursor's_uptake_on_Ru(0001)_over_that_on_SiO₂": {"without the inhibitor": {"r²SCAN+rVV10": [5.9, 6.3, 6.6], "rev-vdW-DF2": [6.8, 7.0, 7.2], "optB88-vdW": ["0.0 to 3.0", 3.4, 4.1], "spread": [6.8, 3.6, 3.1]}}, "at_250_C": {"the inhibitor": "By r²SCAN+rVV10, on Ru(0001) the inhibitor thins or decomposes, and on SiO₂ it stays. On Ru(0001) heat breaks up a better-held molecule of the layer in very roughly 10^-11 s (C₆H₁₇N₂Si* → CH₂* + C₅H₁₅N₂Si*, -0.6 eV), though its fragments may rejoin. What that leaves can differ from the calculated gap. On Ru(0001) H₂ removes a better-held molecule of the layer in about 10^-2 s (C₆H₁₇N₂Si* + H₂ → SiMe₂(NMe₂)₂ + H*, +0.6 eV), which may only thin it, as it's crowded. What that leaves can differ from the calculated gap. On SiO₂ one more molecule would still lower the free energy, by up to 0.5 eV, so a real layer may be denser, and may block better. On SiO₂ each of its molecules keeps a reactive group on its Si, whose further reactions are left out.", "without the inhibitor": "By r²SCAN+rVV10, on Ru(0001) the precursor binds by 4.3 eV and stays, and is assumed to be taken up at every collision, which is an upper limit, as any barrier on its way in is left out. On Ru(0001) its bound state already has a bond far longer than in the gas, and so is partly reacted. On SiO₂ the precursor is taken up by reacting (O–H* + Ru(acac)₂(CO)₂ → O–Ru(acac)(CO)₂* + Hacac), at very roughly 10^-2 s⁻¹. On SiO₂ the top is approximate, so the rate is rough. On SiO₂ part of that reaction's way has no calculated top, so the rate may be too high. Its calculated uptake is at least tenfold faster on Ru(0001) by all 3 methods. It's over 1 s⁻¹ on both by optB88-vdW."}}}